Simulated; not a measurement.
{"formula": "Pt9InAl2", "space_group": "P4/mmm", "property": "optical response and colour of a metal", "method": {"name": "r²SCAN", "program": "dft", "known_error": "In our tests on 21 metals, its reflectance near 633 nm missed the measured one by 4 percentage points in the median, but by 19 to 28 in copper, TiN and AuAl₂, and in an earlier test by 38 in VN."}, "notes": ["The spectrum is that of independent particles, without local fields or spin–orbit coupling. The free electrons' damping isn't calculated, but taken as 0.1 eV. The transitions between bands are smeared by 0.1 eV, and their lifetimes, which would smooth peaks and dips, are left out.", "A reflectance is a flat surface's at normal incidence, and the colour is that of its mirror reflection in daylight. They and ε are means over polarisations. The film is free-standing and has that mean ε, and the sunlight is AM1.5G. The sphere is far smaller than the wavelength, and a value for a range is a mean over photon energy.", "The lowest plasmon is taken as the first energy at which ε₁ rises through zero with an ε₂ under 2, or under 5 if that zero is sharp. The strongest peak of energy loss can lie far higher. Over 8 eV ε₁ often grazes zero, so the plasmon can be many eV wide, and another zero could have counted. Its energy hasn't been tested against measurement."], "values": {"unscreened_plasma_energy_of_free_electrons_eV": 4.34, "least_unscreened_plasma_energy_over_polarisations_eV": 3.71, "polarisation_of_plasmon_and_onset": "across c", "lowest_plasmon_eV": 20.86, "interband_onset_eV": null, "reflectance_percent": {"450 nm": 66, "550 nm": 63, "633 nm": 61, "650 nm": 61}, "permittivity_at_633_nm": {"ε1": 8.3, "ε2": 39}, "interband_ε2": {"0.5 eV": 25, "0.75 eV": 21, "1 eV": 26, "1.25 eV": 26, "1.5 eV": 24, "2 eV": 38, "3 eV": 14, "5 eV": 7.1}, "colour_CIELAB": {"L*": 84, "a*": -2, "b*": -2, "C*": 3}, "sunlight_absorbed_by_an_opaque_piece_percent": 40, "daylight_through_a_10_nm_film_percent": 11, "width_of_hyperbolic_range_eV": 0.0, "absorption_of_a_small_sphere_in_water_um2_per_um3": {"400 to 700 nm": 10, "700 to 1350 nm": 3.9}, "mean_interband_ε2_from_800_to_2500_nm": 24}, "structure": {"cell": {"a": 3.931, "c": 11.81}, "sites": [["Pt", "1a", 0, 0, 0], ["Pt", "2e", 0, 0.5, 0.5], ["Pt", "2g", 0, 0, 0.3384], ["Pt", "4i", 0, 0.5, 0.1772], ["In", "1c", 0.5, 0.5, 0], ["Al", "2h", 0.5, 0.5, 0.3352]], "relaxed_in": "r²SCAN", "starting_structure": "a calculated one from the Alexandria database"}, "ground_state": {"method": "r²SCAN", "program": "dft", "energy_above_hull_meV_per_atom": 13, "magnetic_order": "none"}, "notes_on_the_results": {"notes": ["The free electrons' plasma energy is 4.34 eV (4.6 across c and 3.7 along c). The plasmon is given for light polarised across c, where the crystal conducts best. That polarisation's ε₁ first rises through zero at 0.83 eV, but with an ε₂ of 26 that is too damped to count as a plasmon. The lowest zero that is sharp, or has little loss, is the plasmon at 20.86 eV.", "Up to 8 eV, the mean ε₂ of the transitions between bands has a local peak of 39 at 2.0 eV. For light polarised across c, the ε₂ of the transitions between bands is already over 1 at 0.3 eV, the lowest energy that is looked at, so no onset is given. A clear window, in which it stays under 1 just above the plasmon, is looked for only where the plasmon lies under 5 eV.", "The absorption of a small sphere of it in water has no strong, clear peak between 0.5 and 5 eV, but rises to 64 μm² per μm³ by 5 eV. The sphere's plasmon needs ε₁ near −3.5 and a small ε₂.", "From 5.76 eV to 5.86 eV, ε₁ is negative for one polarisation and positive for another, and that is the widest of several such stretches. But to count as hyperbolic it has to be larger in size than ε₂ in both, and no such range is 0.05 eV wide. Within that stretch it comes nearest at 5.84 eV, where ε is −0.05 + 5.8i across c and 0.05 + 5.9i along c."]}, "run_times": {"this_property": ["r²SCAN single point with independent-particle optics (12 atoms, 324 k-points, 162-point k-mesh for the optics, 193 bands, k·p interpolation between the k-points): 2.2 min on 4 vCPUs (AMD EPYC)."]}}